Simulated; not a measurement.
{"formula": "MnNiAs", "space_group": "F-43m", "property": "relaxed structure and formation energy", "method": {"name": "r²SCAN", "program": "dft", "known_error": "On magnetic metals in our tests, it missed measured formation enthalpies by 0.08 eV per atom and volumes by 2% on average. Its competing phases and elements may have used any of our builds. Put on one zero, their energies agreed within 0.13 meV per atom in nine of ten, but about one magnetic run in fifty ended in another state."}, "notes": ["A learned potential took the relaxation's first steps, and DFT finished it. No distortion of lower symmetry was looked for, except any that an order of spins or orbitals brings, so the crystal may be unstable against one.", "The hull is built from a list of measured and predicted phases of these elements, in the same method. Most of those were relaxed by a learned potential and then loosely by DFT, which in a few left the potential's cell as it was.", "In our tests the cohesive energies of 22 transition metals missed by 0.4 eV per atom on average, and a compound carries its elements' errors in proportion.", "The states at the Fermi level are averaged over about 0.1 eV.", "r²SCAN can give a metal moments that are too large, or that the real one lacks, and can choose the wrong order.", "r²SCAN's large moments on Mn made several metals' volumes over 5% too large in our tests."], "values": {"formation_energy_eV_per_atom": -0.415, "energy_above_hull_meV_per_atom": 0, "cohesive_energy_eV_per_atom": 4.0, "band_gap_eV": 0.0, "states_at_fermi_level_per_eV_per_atom": 0.29, "unenhanced_sommerfeld_coefficient_mJ_per_K2_per_mol_of_atoms": 0.68, "density_g_per_cm3": 7.1, "volume_Å3_per_atom": 14.69, "magnetic_order": "ferromagnetic", "kind_of_order_is_decided_in_this_method": true, "net_moment_μB_per_formula_unit": 4.01, "dimensions_of_bonding": 3, "is_polar": false, "nearest_neighbours_Å": {"Mn–Ni": 2.43, "Ni–As": 2.43}, "neighbours": {"Mn": "4 Ni at 2.43 Å and 6 As at 2.80 Å", "Ni": "4 As at 2.43 Å and 4 Mn at 2.43 Å [NiAs₄ tetrahedron]", "As": "4 Ni at 2.43 Å and 6 Mn at 2.80 Å"}, "shortest_distances_of_other_pairs_Å": {"Mn–Mn": 3.97, "Ni–Ni": 3.97}, "lowest_mixture_of_other_formulas": [{"formula": "Mn4Ni3As4", "space_group": "P-43m", "share_of_atoms": 0.853, "formation_energy_eV_per_atom": -0.432, "structure_is_from": "our own calculations"}, {"formula": "MnNi3", "space_group": "Pm-3m", "share_of_atoms": 0.092, "formation_energy_eV_per_atom": -0.203, "structure_is_from": "the Materials Project"}, {"formula": "Ni11As8", "space_group": "P4_12_12", "share_of_atoms": 0.055, "formation_energy_eV_per_atom": -0.309, "structure_is_from": "the Materials Project"}], "energy_above_that_mixture_meV_per_atom": -11}, "structure": {"cell": {"a": 5.607}, "sites": [["Mn", "4a", 0, 0, 0], ["Ni", "4c", 0.25, 0.25, 0.25], ["As", "4b", 0.5, 0.5, 0.5]], "relaxed_in": "r²SCAN", "before_relaxation": {"source": "a calculated one from the Open Quantum Materials Database", "space_group": "F-43m", "cell": {"a": 5.614}, "sites": [["Mn", "4a", 0, 0, 0], ["Ni", "4c", 0.25, 0.25, 0.25], ["As", "4b", 0.5, 0.5, 0.5]]}}, "notes_on_the_results": {"notes": ["Through its 6 As, Mn shares faces with 4 Ni, edges with 12 Mn, and corners with 6 Mn (Mn–As–Mn 180°) and 12 Ni. Through its 4 As, Ni shares faces with 4 Mn, and corners with 12 Mn and 12 Ni (Ni–As–Ni 109°).", "The formation energy is relative to antiferromagnetic δ-Mn (lower in r²SCAN than its usual form), ferromagnetic fcc Ni and black As (not its usual form).", "Another structure of this formula, one from the Materials Project in space group Pnma, lies 17 meV per atom above the crystal.", "The relaxed crystal is itself among the listed phases, one built by analogy with a form of MnNiSb."]}, "run_times": {"relaxation_and_ground_state": ["The learned potential PET-OMat, first guess at the structure, which DFT may not use (3 atoms): 10 s on 4 vCPUs (AMD EPYC).", "r²SCAN single point, 7 runs (spin-polarised): from 10 s (3 atoms, 6×6×6 k-mesh) to 50 s (12 atoms, 256 k-points, light settings) on 4 vCPUs (Intel Xeon), summing to 3.5 min.", "r²SCAN relaxation (3 atoms, 1,024 k-points, spin-polarised, 4 steps): 24 s on 4 vCPUs (Intel Xeon).", "r²SCAN relaxation, 2 runs (spin-polarised): 12 s (3 atoms, 17×17×17 k-mesh, 4 steps) and 17 s (6 atoms, 490 k-points, 5 steps) on 16 vCPUs (Intel Xeon).", "r²SCAN single point with band energies, 3 runs (3 atoms, 17×17×17 k-mesh, spin-polarised): from 26 s (bands at 22 k-points) to 45 s (bands at 15 k-points) on 4 vCPUs (Intel Xeon), summing to 1.8 min.", "Together these used 31 vCPU-minutes."]}}